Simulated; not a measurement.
{"formula": "Nb6RuPd", "space_group": "Pm-3", "property": "optical response and colour of a metal", "method": {"name": "r²SCAN", "program": "dft", "known_error": "In our tests on 21 metals, its reflectance near 633 nm missed the measured one by 4 percentage points in the median, but by 19 to 28 in copper, TiN and AuAl₂, and in an earlier test by 38 in VN."}, "notes": ["The spectrum is that of independent particles, without local fields or spin–orbit coupling. The free electrons' damping isn't calculated, but taken as 0.1 eV. The transitions between bands are smeared by 0.1 eV, and their lifetimes, which would smooth peaks and dips, are left out.", "A reflectance is a flat surface's at normal incidence, and the colour is that of its mirror reflection in daylight. They and ε are means over polarisations. The film is free-standing and has that mean ε, and the sunlight is AM1.5G. The sphere is far smaller than the wavelength, and a value for a range is a mean over photon energy.", "The lowest plasmon is taken as the first energy at which ε₁ rises through zero with an ε₂ under 2, or under 5 if that zero is sharp. The strongest peak of energy loss can lie far higher. Over 8 eV ε₁ often grazes zero, so the plasmon can be many eV wide, and another zero could have counted. Its energy hasn't been tested against measurement."], "values": {"unscreened_plasma_energy_of_free_electrons_eV": 3.6, "lowest_plasmon_eV": 10.41, "interband_onset_eV": null, "reflectance_percent": {"450 nm": 63, "550 nm": 68, "633 nm": 69, "650 nm": 70}, "permittivity_at_633_nm": {"ε1": -12, "ε2": 37}, "interband_ε2": {"0.5 eV": 107, "0.75 eV": 79, "1 eV": 67, "1.25 eV": 65, "1.5 eV": 51, "2 eV": 35, "3 eV": 19, "5 eV": 13}, "plasmonic_quality_−ε1/ε2_at_633_nm": 0.32, "colour_CIELAB": {"L*": 86, "a*": -1, "b*": 3, "C*": 3}, "sunlight_absorbed_by_an_opaque_piece_percent": 32, "daylight_through_a_10_nm_film_percent": 12, "absorption_of_a_small_sphere_in_water_um2_per_um3": {"400 to 700 nm": 9.6, "700 to 1350 nm": 2.5}, "mean_interband_ε2_from_800_to_2500_nm": 70}, "structure": {"cell": {"a": 5.159}, "sites": [["Nb", "6f", 0.2471, 0, 0.5], ["Ru", "1a", 0, 0, 0], ["Pd", "1b", 0.5, 0.5, 0.5]], "relaxed_in": "r²SCAN", "starting_structure": "a calculated one, made by putting other elements into a structure from the Materials Project or the Crystallography Open Database and relaxing it with the learned potential PET-OMat"}, "ground_state": {"method": "r²SCAN", "program": "dft", "energy_above_hull_meV_per_atom": 15, "magnetic_order": "none"}, "notes_on_the_results": {"notes": ["The mean ε₁ first rises through zero at 0.61 eV, but with an ε₂ of 92 that is too damped to count as a plasmon. The lowest zero that is sharp, or has little loss, is the plasmon at 10.41 eV.", "Up to 8 eV, the mean ε₂ of the transitions between bands has a local peak of 14 at 4.4 eV. It is already over 1 at 0.3 eV, the lowest energy that is looked at, so no onset is given. A clear window, in which it stays under 1 just above the plasmon, is looked for only where the plasmon lies under 5 eV.", "Between 0.5 and 5 eV, a small sphere of it in water absorbs with its most prominent peak at 4.08 eV, where its cross-section for each volume is 38 μm² per μm³ and ε is −1.9 + 11i. The sphere's plasmon needs ε₁ near −3.5 and a small ε₂."]}, "run_times": {"this_property": ["r²SCAN single point with independent-particle optics (8 atoms, 432 k-points, 140 bands, k·p interpolation between the k-points): 61 s on 4 vCPUs (AMD EPYC)."]}}